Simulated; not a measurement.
{"series": "Selective deposition: each precursor, with no inhibitor, on two surfaces. The first is bare Cu(110), and the second is amorphous SiO₂ with 4.1 OH per nm²", "what_changes": "the precursor", "about": "These values are gathered from the members' own records, and the series may have further members that aren't given here. A pair of members is compared in the methods that have both. The methods disagree on it if two put it in opposite orders, each by more than any stated margin, and it's otherwise too close to tell if one is within that margin. Signs are counted likewise. A percentage is null where the mean size is within the margin. Agreement between methods doesn't show that they're right.", "quantities": [{"quantity": "log₁₀ of the precursor's uptake on the first surface over that on the second, at 250 °C", "methods_and_checks": ["Plane-wave PAW DFT, on periodic slabs. Learned potentials quenched any glass and proposed the poses and paths, and r²SCAN+rVV10 refined the lowest, so it gives the structures, bond lengths and charges. The other functionals' energies are single points on those structures, with hybrids only where the slab has a gap. A lower pose or path may exist, and only a few sorts of first reaction were searched. Rates are by transition-state theory, with the precursor at 10 Pa, and some vibrations only estimated. They can't exceed the collisions, so methods that reach that limit agree whatever their barriers. The precursor's uptake is how often an empty site gains it for at least a second. Where the bound molecule stays that long, every collision is assumed to count, less any that a calculated saddle before that state turns back. Otherwise it's the collisions times the chance of its likeliest reaction that leaves its central atom there. It has a range where a product can fall back or carry that atom off, or where the whole molecule, if it ignored its neighbours, would fill most sites but leaves within a second, as the further step that uses that state up takes a second or no time. Where r²SCAN+rVV10 has a by-product leave within that second, its calculated exit is the further step, and gives no range. A method that gives a member such a range has no value for it, so the tallies leave it out, and can overstate the agreement. An H that splits off on a metal is assumed not to return. rev-vdW-DF2 and optB88-vdW are close kin, so their agreement shows little. A star marks what is bound to the surface, and ·H a molecule or ligand that has taken up a hydrogen. This method's transition states missed our check against measurements: r²SCAN+rVV10 put 18 of 19, mostly of small molecules on silicon and metals, lower against the gas than experiments do, and was off by 0.38 eV on average (76% of their mean size, or 3.7 decades in a rate at 250 °C), and rev-vdW-DF2 by 0.30 eV (59%). A second check judged r²SCAN+rVV10's mean errors by pass marks that we fixed beforehand. Its measurements are mostly of small molecules, and its desorptions mostly of weakly bound ones, near 200 K. The 55 free-energy barriers to desorption from metals were 22% off, mostly too high, which passes, but is no better than guessing one value for all (rev-vdW-DF2 was 30% off, mostly too low, and misses). Without Au and Ag r²SCAN+rVV10's error is 32%, which would miss. The 31 on bare oxides and graphite were 18% off, which passes (rev-vdW-DF2 was 29% off, and misses). The 20 prefactors of desorption were 1.5 decades off, mostly too high, which only just passes, but is no better than guessing one value for all. The 16 free-energy barriers to a first reaction on metals were 26% off, mostly too low, which misses (rev-vdW-DF2 was 26% off, mostly too low, and misses). The 14 free-energy barriers to a layer's decomposition on metals were 51% off, mostly too high, which misses, and is no better than guessing one value for all (rev-vdW-DF2 was 50% off, and misses). The worst was four times too high, in a perfect layer that left its fragments no free site, and 3 more layers gave no value. The 10 chances that a precursor reacts at a collision were 4.2 decades off, too high in 8, which misses, and is no better than guessing one value for all (rev-vdW-DF2 was 4.0 decades off, too high in 8, and misses). About half of those references are our estimates from the dose that saturates a face, whereas the calculation is for its best site. The 12 chances that H₂ or CH₄ reacts at a collision with a metal were 1.6 decades off, too high in 12, which passes (rev-vdW-DF2 was 1.0 decades off, too high in 10, and passes). The 43 full layers' densities were 27% off, which misses. On metals the outcome was right for 42 of 43 molecules that react on heating, and 18 of 27 that leave whole, which misses. Another 5 of its slowest cases hadn't ended. No rate was checked for a precursor of Mo, Ru or Hf, on a native oxide, or for any precursor on a layer. Such calculations failed our test of whether they predict a measured selectivity. A kinetic rule, which we fixed beforehand, turned their energies into a call of growth on one surface, on the other, or with no selectivity. It was right for 22 of 50 published cases (44%), where always saying “no selectivity” is right for 25. Of the 25 selective cases it got 6 and had 3 backwards, and it called 9 of the other 25 selective. Where all the functionals agreed it was right for 19 of 38. On 24 further cases it got 11, as does that same guess. This tests the slabs, the energies and that rule together, and says nothing of any one energy's accuracy. The simpler comparisons of rates that are given here weren't tested themselves, and neither they nor the methods' agreement should be read as a forecast of whether or where a film grows. Each surface is one small, ideal patch, which is taken to stay as it is. A rate is that of the most reactive site that was found, however scarce, so a face with few such sites can seem as reactive as one with many. Steps, grain boundaries, dirt, later reactions, the precursor's decomposition in the gas and the growth of nuclei are left out, so a ratio of first steps' rates isn't a film's selectivity."], "members": [{"member": "HfCl₄ [hafnium tetrachloride]", "note": "By r²SCAN+rVV10, on Cu(110) the precursor binds by 2.6 eV and stays, and is assumed to be taken up at every collision, which is an upper limit, as any barrier on its way in is left out. On SiO₂ the precursor is taken up by reacting (O–H* + HfCl₄ → O–HfCl₃* + HCl), at about 10^4 s⁻¹. Its calculated uptake is within tenfold on the two by r²SCAN+rVV10, but left undecided between the two by rev-vdW-DF2 and optB88-vdW. It's over 1 s⁻¹ on both by r²SCAN+rVV10.", "r²SCAN+rVV10": 0.0}, {"member": "Mo(CO)₆ [hexacarbonylmolybdenum]", "note": "By r²SCAN+rVV10, on Cu(110) the precursor is taken up by reacting (Mo(CO)₆ → MoC₅O₅* + CO*), at about 10^3 s⁻¹. On SiO₂ the precursor is taken up by reacting (Mo(CO)₆ → Mo(CO)₅* + CO), at about 10^-5 s⁻¹. Its calculated uptake is at least tenfold faster on Cu(110) by all 3 methods. Its reaction on Cu(110) has these doubts. The bound molecule, or a like form of it, lies on its path, past a saddle at -0.45 eV in r²SCAN+rVV10. That saddle counts in the rate from the gas and in desorption, though another way in might be lower. The top that is given is the highest after it, and its vibrations are estimated. Its reaction energy is that of a lower form of the product, to which no way was calculated.", "r²SCAN+rVV10": 7.8, "rev-vdW-DF2": 6.2, "optB88-vdW": 4.1}, {"member": "MoCl₅ [molybdenum pentachloride]", "note": "By r²SCAN+rVV10, on Cu(110) the precursor binds by 5.2 eV and stays, and is assumed to be taken up at every collision, which is an upper limit, as any barrier on its way in is left out. On SiO₂ the precursor is taken up by reacting (O–H* + MoCl₅ → O–MoCl₄* + HCl), at about 10^3 s⁻¹. Its calculated uptake is at least tenfold faster on Cu(110) by r²SCAN+rVV10 and rev-vdW-DF2, but within tenfold on the two by optB88-vdW. It's over 1 s⁻¹ on both by all 3 methods. Its reaction on SiO₂ has these doubts. Another proposed path, which might be lower, came to nothing in DFT.", "r²SCAN+rVV10": 1.0, "rev-vdW-DF2": 2.0, "optB88-vdW": 0.0}, {"member": "Ru(tmm)(CO)₃ [tricarbonyl(trimethylenemethane)ruthenium]", "note": "By r²SCAN+rVV10, on Cu(110) the precursor binds by 2.9 eV and stays, and is assumed to be taken up at every collision, which is an upper limit, as any barrier on its way in is left out. On Cu(110) its bound state already has a bond far longer than in the gas, and so is partly reacted. On SiO₂ the precursor is taken up by reacting (O–H* + Ru(tmm)(CO)₃ → O–Ru(CO)₃(tmm·H)*), at about 10^-4 s⁻¹. Its calculated uptake is at least tenfold faster on Cu(110) by all 3 methods. Its binding on Cu(110) has these doubts. The bound molecule has a bond far longer than in the gas (Ru–C, by 61%), so it's only loosely called whole. Its binding, and the barriers that count from it, are those of a molecule that has already opened or partly come apart. Its reaction on SiO₂ has these doubts. Its reaction energy is that of a lower form of the product, to which no way was calculated.", "r²SCAN+rVV10": 8.0}, {"member": "RuO₄ [ruthenium tetroxide]", "note": "By r²SCAN+rVV10, on Cu(110) the precursor binds by 4.9 eV and stays, and is assumed to be taken up at every collision, which is an upper limit, as any barrier on its way in is left out. On SiO₂ the precursor is taken up by reacting (O–H* + RuO₄ → O–RuO₃(OH)*), at under 10^-10 s⁻¹, or at about 10^-6 s⁻¹ if that product, which can fall back, is used up at once. Its calculated uptake is at least tenfold faster on Cu(110) by all 3 methods."}], "agreement": {"margin": 1.0, "all methods": {"on_each_member's_sign": {"agree": 1, "disagree": 0, "too_close_to_tell": 1}, "on_each_pair's_order": {"agree": 1, "disagree": 0}}, "rev-vdW-DF2 against r²SCAN+rVV10": {"on_each_member's_sign": {"agree": 1, "disagree": 0, "too_close_to_tell": 1}, "on_each_pair's_order": {"agree": 1, "disagree": 0}, "mean_difference": -0.3, "mean_absolute_difference_as_percent_of_the_mean_size": 29.5, "mean_absolute_difference_in_changes_between_members_as_percent_of_their_mean_size": 38.2}, "optB88-vdW against r²SCAN+rVV10": {"on_each_member's_sign": {"agree": 1, "disagree": 0, "too_close_to_tell": 1}, "on_each_pair's_order": {"agree": 1, "disagree": 0}, "mean_difference": -2.35, "mean_absolute_difference_as_percent_of_the_mean_size": 53.4, "mean_absolute_difference_in_changes_between_members_as_percent_of_their_mean_size": 39.7}}}, {"quantity": "the precursor's binding energy on the first clean surface less that on the second, in eV, which is negative where the first binds it more strongly", "methods_and_checks": ["Plane-wave PAW DFT, on periodic slabs. Learned potentials quenched any glass and proposed the poses and paths, and r²SCAN+rVV10 refined the lowest, so it gives the structures, bond lengths and charges. The other functionals' energies are single points on those structures, with hybrids only where the slab has a gap. A lower pose or path may exist, and only a few sorts of first reaction were searched. This method's transition states missed our check against measurements: r²SCAN+rVV10 put 18 of 19, mostly of small molecules on silicon and metals, lower against the gas than experiments do, and was off by 0.38 eV on average (76% of their mean size, or 3.7 decades in a rate at 250 °C), and rev-vdW-DF2 by 0.30 eV (59%). A second check judged r²SCAN+rVV10's mean errors by pass marks that we fixed beforehand. Its measurements are mostly of small molecules, and its desorptions mostly of weakly bound ones, near 200 K. The 55 free-energy barriers to desorption from metals were 22% off, mostly too high, which passes, but is no better than guessing one value for all (rev-vdW-DF2 was 30% off, mostly too low, and misses). Without Au and Ag r²SCAN+rVV10's error is 32%, which would miss. The 31 on bare oxides and graphite were 18% off, which passes (rev-vdW-DF2 was 29% off, and misses). The 20 prefactors of desorption were 1.5 decades off, mostly too high, which only just passes, but is no better than guessing one value for all. The 16 free-energy barriers to a first reaction on metals were 26% off, mostly too low, which misses (rev-vdW-DF2 was 26% off, mostly too low, and misses). The 14 free-energy barriers to a layer's decomposition on metals were 51% off, mostly too high, which misses, and is no better than guessing one value for all (rev-vdW-DF2 was 50% off, and misses). The worst was four times too high, in a perfect layer that left its fragments no free site, and 3 more layers gave no value. The 10 chances that a precursor reacts at a collision were 4.2 decades off, too high in 8, which misses, and is no better than guessing one value for all (rev-vdW-DF2 was 4.0 decades off, too high in 8, and misses). About half of those references are our estimates from the dose that saturates a face, whereas the calculation is for its best site. The 12 chances that H₂ or CH₄ reacts at a collision with a metal were 1.6 decades off, too high in 12, which passes (rev-vdW-DF2 was 1.0 decades off, too high in 10, and passes). The 43 full layers' densities were 27% off, which misses. On metals the outcome was right for 42 of 43 molecules that react on heating, and 18 of 27 that leave whole, which misses. Another 5 of its slowest cases hadn't ended. No rate was checked for a precursor of Mo, Ru or Hf, on a native oxide, or for any precursor on a layer. These are calculated steps on ideal slabs, and no forecast of whether or where a film grows, even where the methods agree. A rule that we built on such steps called 22 of 50 published cases of selective deposition rightly (44%), where always saying “no selectivity” gets 25."], "members": [{"member": "HfCl₄ [hafnium tetrachloride]", "r²SCAN+rVV10": -1.25, "rev-vdW-DF2": -0.75, "optB88-vdW": -0.47}, {"member": "Mo(CO)₆ [hexacarbonylmolybdenum]", "r²SCAN+rVV10": -0.6, "rev-vdW-DF2": 0.03, "optB88-vdW": 0.33}, {"member": "MoCl₅ [molybdenum pentachloride]", "r²SCAN+rVV10": -4.14, "rev-vdW-DF2": -2.93, "optB88-vdW": -2.68}, {"member": "Ru(tmm)(CO)₃ [tricarbonyl(trimethylenemethane)ruthenium]", "note": "Its binding on Cu(110) has these doubts. The bound molecule has a bond far longer than in the gas (Ru–C, by 61%), so it's only loosely called whole. Its binding, and the barriers that count from it, are those of a molecule that has already opened or partly come apart.", "r²SCAN+rVV10": -2.04, "rev-vdW-DF2": -1.37, "optB88-vdW": -1.0}, {"member": "RuO₄ [ruthenium tetroxide]", "r²SCAN+rVV10": -4.31, "rev-vdW-DF2": -2.86, "optB88-vdW": -2.81}], "agreement": {"margin": 0.05, "all methods": {"on_each_member's_sign": {"agree": 4, "disagree": 1}, "on_each_pair's_order": {"agree": 9, "disagree": 1}}, "rev-vdW-DF2 against r²SCAN+rVV10": {"on_each_member's_sign": {"agree": 4, "disagree": 0, "too_close_to_tell": 1}, "on_each_pair's_order": {"agree": 9, "disagree": 1}, "mean_difference": 0.892, "mean_absolute_difference_as_percent_of_the_mean_size": 36.1, "mean_absolute_difference_in_changes_between_members_as_percent_of_their_mean_size": 24.1}, "optB88-vdW against r²SCAN+rVV10": {"on_each_member's_sign": {"agree": 4, "disagree": 1}, "on_each_pair's_order": {"agree": 10, "disagree": 0}, "mean_difference": 1.14, "mean_absolute_difference_as_percent_of_the_mean_size": 46.3, "mean_absolute_difference_in_changes_between_members_as_percent_of_their_mean_size": 19.1}}}]}